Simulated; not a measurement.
{"formula": "Y2InTe4", "space_group": "Fd-3m", "property": "optical response and colour of a metal", "method": {"name": "r²SCAN+rVV10", "program": "dft", "known_error": "In our tests on 21 metals, its reflectance near 633 nm missed the measured one by 4 percentage points in the median, but by 19 to 28 in copper, TiN and AuAl₂, and in an earlier test by 38 in VN."}, "notes": ["The spectrum is that of independent particles, without local fields or spin–orbit coupling. The free electrons' damping isn't calculated, but taken as 0.1 eV. The transitions between bands are smeared by 0.1 eV, and their lifetimes, which would smooth peaks and dips, are left out.", "A reflectance is a flat surface's at normal incidence, and the colour is that of its mirror reflection in daylight. They and ε are means over polarisations. The film is free-standing and has that mean ε, and the sunlight is AM1.5G. The sphere is far smaller than the wavelength, and a value for a range is a mean over photon energy.", "The lowest plasmon is taken as the first energy at which ε₁ rises through zero with an ε₂ under 2, or under 5 if that zero is sharp. The strongest peak of energy loss can lie far higher."], "values": {"unscreened_plasma_energy_of_free_electrons_eV": 2.36, "lowest_plasmon_eV": 0.72, "interband_onset_eV": null, "width_of_clear_window_above_plasmon_eV": 0.13, "reflectance_percent": {"450 nm": 40, "550 nm": 32, "633 nm": 27, "650 nm": 26}, "permittivity_at_633_nm": {"ε1": 9.4, "ε2": 2.6}, "interband_ε2": {"0.5 eV": 0.74, "0.75 eV": 0.1, "1 eV": 3.7, "1.25 eV": 4.5, "1.5 eV": 2.7, "2 eV": 2.7, "3 eV": 11, "5 eV": 9.1}, "colour_CIELAB": {"L*": 62, "a*": 1, "b*": -10, "C*": 10}, "sunlight_absorbed_by_an_opaque_piece_percent": 72, "daylight_through_a_10_nm_film_percent": 54, "absorption_of_a_small_sphere_in_water_um2_per_um3": {"400 to 700 nm": 8.6, "700 to 1350 nm": 4.8}, "mean_interband_ε2_from_800_to_2500_nm": 2.5}, "structure": {"origin_choice": 2, "cell": {"a": 12.641}, "sites": [["Y", "16c", 0, 0, 0], ["In", "8b", 0.375, 0.375, 0.375], ["Te", "32e", 0.2427, 0.2427, 0.2427]], "relaxed_in": "r²SCAN+rVV10", "starting_structure": "a calculated one from the Alexandria database"}, "ground_state": {"method": "r²SCAN+rVV10", "program": "dft", "energy_above_hull_meV_per_atom": 81, "magnetic_order": "none"}, "notes_on_the_results": {"notes": ["With the transitions between bands, the lowest plasmon lies at 0.72 eV, where the mean ε₁ rises through zero and ε₂, with the free electrons' part, is 1.5.", "Up to 8 eV, the mean ε₂ of the transitions between bands has local peaks of 4.7 at 1.3 eV, 13 at 2.8 eV, 9.9 at 4.8 eV and 5.2 at 7.3 eV. It is already over 1 at 0.3 eV, the lowest energy that is looked at, so no onset is given. But it falls under 1 higher up. Counting only energies below 5 eV, it stays there longest from 0.48 eV, and that stretch ends at 0.86 eV. It stays under 1 from the plasmon up to 0.86 eV, which is a clear window of 0.13 eV.", "Between 0.5 and 5 eV, a small sphere of it in water absorbs with its most prominent peak at 0.65 eV, where its cross-section for each volume is 33 μm² per μm³ and ε is −3.2 + 2.0i. By 5 eV that cross-section has risen further, to 42. The sphere's plasmon needs ε₁ near −3.5 and a small ε₂."]}, "run_times": {"this_property": ["r²SCAN+rVV10 single point with independent-particle optics (14 atoms, 5×5×5 k-mesh, 253 bands, k·p interpolation between the k-points): 2.1 min on 4 vCPUs (Intel Xeon)."]}}